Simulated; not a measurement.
{"formula": "Bi3NbO7", "space_group": "P-1", "property": "point defect", "of": {"defect": "O vacancy", "site": ["O", "2i", 0.2752, 0.0392, 0.4337]}, "method": {"name": "HSE06 supercell at one k-point, with the atoms held where r²SCAN left them after a search in PBEsol, and corrected for its size", "program": "VASP 6.6.1, with our DFT code for the band gap and the permittivities, and pydefect 0.10.1 for the correction", "known_error": "Seven anion vacancies' levels were 0.5 eV from measured ones on average."}, "notes": ["Only the nearest neighbours are listed, so longer bonds may be left out.", "In such a compound of Bi and Nb, HSE06's gap may be too wide as well as too narrow, and the levels' depths err with it.", "The remaining notes are on the crystal's structure and ground state.", "With spin–orbit coupling a gap in r²SCAN is usually too narrow, so it needn't be nearer the real one than the gap without."], "caution": "Some of these results are doubtful; see the notes after them.", "values": {"host_band_gap_eV": 3.51, "stable_charges": [2, 0], "further_charges_may_be_stable": true, "transition_levels": [{"charges": "+2/0", "above_valence_band_eV": 2.74, "below_conduction_band_eV": 0.77}]}, "structure": {"cell": {"a": 6.657, "b": 6.966, "c": 7.64, "alpha": 73.15, "beta": 88.9, "gamma": 75.6}, "sites": [["Bi", "2i", 0.2599, 0.4884, 0.3805], ["Bi", "2i", 0.2657, 0.5389, 0.8719], ["Bi", "2i", 0.4841, 0.0148, 0.7569], ["Nb", "1a", 0, 0, 0], ["Nb", "1b", 0, 0, 0.5], ["O", "2i", 0.0924, 0.9295, 0.7684], ["O", "2i", 0.1036, 0.6978, 0.1264], ["O", "2i", 0.0972, 0.697, 0.5278], ["O", "2i", 0.2752, 0.0392, 0.4337], ["O", "2i", 0.2753, 0.0501, 0.0331], ["O", "2i", 0.4736, 0.3819, 0.689], ["O", "2i", 0.4725, 0.3343, 0.1292]], "relaxed_in": "r²SCAN", "starting_structure": "a guess, made by putting other elements into another crystal's structure, and relaxing or resizing it with learned potentials"}, "ground_state": {"method": "r²SCAN", "program": "our DFT code", "energy_above_hull_meV_per_atom": 0, "magnetic_order": "none"}, "notes_on_the_results": {"notes": ["By its imaginary polar vibration the perfect crystal would distort at 0 K, and these numbers are for the undistorted form.", "Charges from +2 to 0 were calculated, in a supercell of 66 atoms whose images lie 10.0 Å apart. There, at one mean-value k-point, away from Γ, VASP relaxed ten defect structures with PBEsol, and then, with r²SCAN, the best at each charge that the defect held. A relaxation stops, often at its first step in the second functional, once it is predicted to gain under 4 meV more in the first or 8 meV in the second, and that gain is counted. One that runs out of steps may have up to 50 meV left. The size correction (after Kumagai and Oba) uses a static permittivity taken as 67 to over 200 by axis. In our DFT code's perturbation theory with r²SCAN a polar vibration is imaginary, at 79i cm⁻¹, so the crystal has no static permittivity of its own, and that vibration is taken as real and very soft. Of two sites it is on the one that is lowest at a charge of +2, by 0.17 eV in PBEsol. Its other charges were started only there, and on another site its levels may differ. Of the seven sites that O has, only three were calculated.", "VASP then ran HSE06 on four of the defect's structures and on the perfect cell, with the atoms held. Those are the states that were stable in r²SCAN or might become so, and the hybrid hasn't tested any other charge. The valence-band top is the perfect cell's highest level, moved by r²SCAN's step from its k-point to the true top, and the gap of 3.5 eV is HSE06's by our DFT code. These values leave out spin–orbit coupling, which narrows the ground state's gap by 0.26 eV.", "As the Fermi level rises through the gap, the defect's charge goes from +2 to 0. (+2/0) lies 2.74 eV above the valence-band top and 0.77 eV below the conduction-band bottom. It takes more than one electron at once (negative U), and there the charge +1 lies 0.16 eV higher. No negative state was found to be stable in the gap.", "Counting from the valence-band top, the study from r²SCAN's energies, in the same gap, has (+2/0) at 2.70 eV.", "At a charge of +2, one O atom nearby moves 1.0 Å, to lie between two empty sites, and then has 1 Nb at 1.93 Å and 1 Bi at 2.24 Å. At a charge of 0, its nearest Nb (at first 1.95 Å away) moves about 0.1 Å outwards, and its nearest Bi (at first 2.18 Å away) moves about 0.4 Å inwards.", "It didn't settle on every site, so a lower one may have been missed. No run was made at a negative charge, since the search stops where PBEsol shows no level of the defect's own for more electrons, so such a state isn't ruled out.", "The remaining notes are on the crystal's structure and ground state.", "Without spin–orbit coupling, a wide gap in r²SCAN of an oxide of Bi is typically within about 10% of the measured edge of absorption."]}, "run_times": {"this_property": ["Our DFT code, r²SCAN single point (22 atoms, 36 k-points): 15 s on 4 vCPUs (AMD EPYC).", "Our DFT code, HSE06 single point with band energies (22 atoms, 36 k-points, bands at 3 k-points): 4.2 min on 16 vCPUs (AMD EPYC).", "Our DFT code, r²SCAN single point with band energies (22 atoms, 75 k-points, bands at 4 k-points): 12 s on 16 vCPUs (AMD EPYC).", "Our DFT code, r²SCAN DFPT Γ-point phonons, permittivity and Born charges with their ground state (22 atoms, 36 k-points, further k-points of its own for the field's response): 92 s on 16 vCPUs (AMD EPYC).", "pydefect, finite-size charge corrections, 16 runs: 2 to 5 s each on 4 vCPUs, summing to 41 s.", "Its runs, timed or not, include those on the perfect crystal, and the semilocal search for the defect's structures."]}}